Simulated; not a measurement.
{"material": "Ni(111) on ZnO(11−20) (wurtzite structure)", "family": "metal films on oxides and halides", "design": {"metal": "Ni(111)", "substrate": "ZnO(11-20)"}, "interface": "Ni(111) on ZnO(11−20) (wurtzite structure)", "metal_structure": "fcc", "model": "A clean film on a clean face, at 0 K. It is strained to a common cell with at least six of its atoms to a layer, and never to a smaller one or a multiple of that, even where the two lattices match, so it usually meets the face at many different sites. The work of adhesion is the work to part them, or twice the metal's surface energy if that is less. The contact angle follows from it by the Young–Dupré equation.", "method": "r²SCAN+rVV10 with PAW at 450 eV, in the DFT code. The learned potential PET-MAD searched for the face's reconstruction and the film's placing, and DFT relaxed the lowest that it found, with the ceramic's lower half held and the film's outer layers rigid. There is no dipole correction. Each material's crystal and surface energy, and an insulator's band edges, were calculated once beforehand, and aren't among this design's timed runs.", "check_against_measurements": {"summary": "The work of adhesion was compared with published wetting, mostly read at second hand (Harding 1970, Ogino 1973, Li 1992, Gladkikh 2015, and others). Nearly all is of liquid drops, whose works were divided by 0.78, the median ratio of the liquids' measured tensions to the calculated surface energies. On 46 pairs, changes were 0.73 J/m² off, against 0.84 for predicting none, but changes of substrate alone were no better than predicting none, and Fe, Co and Ni on silica came out about 1 J/m² too low. So the least change is supported only for a change of metal. A single contact angle, fitted to all pairs, does better, at 0.60. Pairs that reacted in the laboratory were left out, though some are allowed here, such as Ti on MgO. The angle was not scored, and the height and the barrier are unchecked. Three pairs that were found later, on Y₂O₃ and BaTiO₃, were missed by 0.4 to 0.6 J/m², and leave those figures nearly as they are. Only 16 of the listed crystals were compared, so the rest are unchecked, as are films of Sb, Bi and compounds.", "properties": {"work of adhesion": {"bar": "missed, with an error in a change of 0.73 J/m² where at most 0.45 was allowed, and 73% of signs right where 80% were needed", "least_change_taken_as_resolved": "0.8 J/m²"}}, "failed": {"a work of adhesion's change between two substrates": "an error in a change of 0.68 J/m², against a bar of 0.45 and 0.60 for predicting no change"}}, "warnings": ["A barrier below about 1 eV may be no barrier at all, since r²SCAN's Fermi level stops near its own conduction edge, which lies up to 0.8 eV below HSE06's.", "The pair was screened for reactions by a potential with no spin, which can miss this metal's."], "work_of_adhesion_J_per_m2": 1.76, "work_to_part_J_per_m2": 1.76, "work_to_part_before_sides_relax_J_per_m2": 2.41, "work_to_part_by_PET_MAD_J_per_m2": 1.44, "given_back_as_sides_relax_J_per_m2": {"film": 0.22, "ceramic": 0.42}, "contact_angle_degrees": 107, "metal_surface_energy_J_per_m2": 2.47, "ceramic_surface_energy_mean_of_both_faces_J_per_m2": 1.36, "first_layer_above_highest_ceramic_atom_angstrom": 1.89, "first_layer_to_nearest_ceramic_atom": {"Ni–Zn": {"least_angstrom": 2.31, "mean_angstrom": 2.61, "film_atoms": 16, "film_atoms_near_the_least": 12, "near_means_within_angstrom": 0.35}, "Ni–O": {"least_angstrom": 2.02, "mean_angstrom": 2.54, "film_atoms": 16, "film_atoms_near_the_least": 8, "near_means_within_angstrom": 0.35}}, "in_the_top_angstrom_of_a_cell_of_the_bare_face": "2 O and 2 Zn", "area_angstrom2": 87.1, "film_principal_strains": [0.0598, -0.0131], "angle_as_laid_between_film_shortest_in_plane_bond_and_face_shortest_repeat_degrees": 0.0, "k_mesh": [5, 2, 1], "electron_barrier_with_HSE06_edges_eV": 0.21, "ceramic_HSE06_gap_on_its_mesh_eV": 2.56, "barrier_range_over_the_middle_atoms_eV": 0.18, "barrier_definition": "The bulk's HSE06 conduction edge, lined up on the electrostatic potential at the slab's middle atoms, less the slab's r²SCAN+rVV10 Fermi level. The range is the span of those atoms' line-ups. That span is between single sites of a thin, relaxed slab, and isn't the mean's error. In 173 test designs the innermost atoms alone moved the mean by at most about 0.25 eV.", "bulk_HSE06_and_r2SCAN_edges_seconds_on_16_CPUs": 14, "structure_relaxed_by_PET_MAD": {"cell_angstrom": [[0.0, 5.195, 0.0], [-16.758, 0.0, 0.0], [0.0, 0.0, 27.012]], "elements": ["Zn", "Zn", "Zn", "Zn", "Zn", "Zn", "O", "O", "O", "O", "O", "O", "Zn", "Zn", "Zn", "Zn", "Zn", "Zn", "O", "O", "O", "O", "O", "O", "Zn", "Zn", "Zn", "Zn", "Zn", "Zn", "O", "O", "O", "O", "O", "O", "Zn", "Zn", "Zn", "O", "O", "O", "Zn", "Zn", "Zn", "O", "O", "O", "Zn", "Zn", "Zn", "O", "O", "O", "Zn", "Zn", "Zn", "O", "O", "O", "Zn", "Zn", "Zn", "Zn", "Zn", "Zn", "O", "O", "O", "O", "O", "O", "Ni", "Ni", "Ni", "Ni", "Ni", "Ni", "Ni", "Ni", "Ni", "Ni", "Ni", "Ni", "Ni", "Ni", "Ni", "Ni", "Ni", "Ni", "Ni", "Ni", "Ni", "Ni", "Ni", "Ni", "Ni", "Ni", "Ni", "Ni", "Ni", "Ni", "Ni", "Ni", "Ni", "Ni", "Ni", "Ni", "Ni", "Ni", "Ni", "Ni", "Ni", "Ni", "Ni", "Ni", "Ni", "Ni", "Ni", "Ni", "Ni", "Ni", "Ni", "Ni", "Ni", "Ni", "Ni", "Ni", "Ni", "Ni", "Ni", "Ni", "Ni", "Ni", "Ni", "Ni"], "positions_angstrom": [[-3.511, 5.082, 5.737], [-9.097, 5.082, 5.737], [-14.683, 5.082, 5.737], [-2.074, 2.484, 5.732], [-7.66, 2.484, 5.732], [-13.246, 2.484, 5.732], [-3.763, 3.254, 5.5], [-9.349, 3.254, 5.5], [-14.935, 3.254, 5.5], [-1.825, 0.658, 5.5], [-7.411, 0.658, 5.5], [-12.997, 0.658, 5.5], [-0.907, 0.022, 7.08], [-6.493, 0.022, 7.08], [-12.079, 0.022, 7.08], [-4.68, 2.621, 7.082], [-10.267, 2.621, 7.082], [-15.853, 2.621, 7.082], [-0.948, 3.245, 7.118], [-6.534, 3.245, 7.118], [-12.12, 3.245, 7.118], [-4.639, 0.648, 7.119], [-10.225, 0.648, 7.119], [-15.811, 0.648, 7.119], [-3.724, 5.194, 8.748], [-9.31, 5.194, 8.748], [-14.896, 5.194, 8.748], [-1.862, 2.596, 8.748], [-7.448, 2.596, 8.748], [-13.034, 2.596, 8.748], [-3.724, 3.222, 8.748], [-9.31, 3.222, 8.748], [-14.896, 3.222, 8.748], [-1.862, 0.624, 8.748], [-7.448, 0.624, 8.748], [-13.034, 0.624, 8.748], [-0.914, 5.186, 10.337], [-6.51, 5.191, 10.339], [-12.111, 5.189, 10.346], [-0.93, 3.21, 10.377], [-6.537, 3.216, 10.392], [-12.105, 3.215, 10.383], [-4.67, 2.587, 10.338], [-10.245, 2.586, 10.338], [-15.823, 2.6, 10.35], [-4.648, 0.612, 10.383], [-10.25, 0.615, 10.366], [-15.806, 0.623, 10.394], [-3.74, -0.025, 12.008], [-9.326, -0.024, 11.959], [-14.848, 0.038, 12.013], [-3.718, 3.196, 11.97], [-9.378, 3.202, 12.01], [-14.84, 3.264, 11.938], [-1.857, 2.57, 11.988], [-7.494, 2.624, 12.01], [-13.002, 2.601, 12.006], [-1.879, 0.599, 11.962], [-7.494, 0.656, 11.922], [-12.967, 0.627, 12.021], [-0.952, 5.205, 13.534], [-6.661, 5.279, 13.548], [-12.086, 5.228, 13.638], [-4.628, 2.615, 13.554], [-10.239, 2.589, 13.632], [-15.694, 2.688, 13.557], [-0.867, 3.198, 13.55], [-6.55, 3.277, 13.597], [-12.203, 3.186, 13.732], [-4.737, 0.599, 13.578], [-10.133, 0.569, 13.648], [-15.813, 0.691, 13.585], [-0.774, 5.188, 15.837], [-15.376, 3.85, 15.688], [-4.859, 5.272, 15.46], [-2.863, 3.892, 15.614], [-0.793, 7.87, 15.437], [-15.422, 6.336, 15.452], [-9.148, 5.206, 15.346], [-6.998, 3.766, 15.446], [-4.92, 7.774, 15.838], [-2.796, 6.526, 15.603], [-13.34, 5.152, 15.694], [-11.218, 3.818, 15.647], [-9.075, 7.782, 15.72], [-7.046, 6.464, 15.669], [-13.271, 7.745, 15.381], [-11.206, 6.432, 15.694], [-1.352, 6.541, 17.573], [-15.976, 5.181, 17.599], [-5.561, 6.423, 17.601], [-3.427, 5.193, 17.54], [-1.345, 9.031, 17.596], [-16.015, 7.73, 17.528], [-9.698, 6.437, 17.57], [-7.674, 5.104, 17.455], [-5.541, 9.157, 17.552], [-3.437, 7.785, 17.604], [-13.926, 6.531, 17.486], [-11.846, 5.16, 17.602], [-9.746, 9.082, 17.56], [-7.596, 7.791, 17.588], [-13.904, 9.02, 17.569], [-11.823, 7.741, 17.575], [-1.962, 7.768, 19.511], [0.133, 6.469, 19.511], [-6.151, 7.768, 19.511], [-4.056, 6.469, 19.511], [-1.962, 5.17, 19.511], [0.133, 3.872, 19.511], [-10.341, 7.768, 19.511], [-8.246, 6.469, 19.511], [-6.151, 5.17, 19.511], [-4.056, 3.872, 19.511], [-14.53, 7.768, 19.511], [-12.436, 6.469, 19.511], [-10.341, 5.17, 19.511], [-8.246, 3.872, 19.511], [-14.53, 5.17, 19.511], [-12.436, 3.872, 19.511], [-0.565, 5.17, 21.512], [-15.229, 3.872, 21.512], [-4.755, 5.17, 21.512], [-2.66, 3.872, 21.512], [-0.565, 7.768, 21.512], [-15.229, 6.469, 21.512], [-8.944, 5.17, 21.512], [-6.849, 3.872, 21.512], [-4.755, 7.768, 21.512], [-2.66, 6.469, 21.512], [-13.134, 5.17, 21.512], [-11.039, 3.872, 21.512], [-8.944, 7.768, 21.512], [-6.849, 6.469, 21.512], [-13.134, 7.768, 21.512], [-11.039, 6.469, 21.512]]}, "structure_relaxed_by_DFT": {"cell_angstrom": [[0.0, 5.195, 0.0], [-16.758, 0.0, 0.0], [0.0, 0.0, 27.012]], "elements": ["Zn", "Zn", "Zn", "Zn", "Zn", "Zn", "O", "O", "O", "O", "O", "O", "Zn", "Zn", "Zn", "Zn", "Zn", "Zn", "O", "O", "O", "O", "O", "O", "Zn", "Zn", "Zn", "Zn", "Zn", "Zn", "O", "O", "O", "O", "O", "O", "Zn", "Zn", "Zn", "O", "O", "O", "Zn", "Zn", "Zn", "O", "O", "O", "Zn", "Zn", "Zn", "O", "O", "O", "Zn", "Zn", "Zn", "O", "O", "O", "Zn", "Zn", "Zn", "Zn", "Zn", "Zn", "O", "O", "O", "O", "O", "O", "Ni", "Ni", "Ni", "Ni", "Ni", "Ni", "Ni", "Ni", "Ni", "Ni", "Ni", "Ni", "Ni", "Ni", "Ni", "Ni", "Ni", "Ni", "Ni", "Ni", "Ni", "Ni", "Ni", "Ni", "Ni", "Ni", "Ni", "Ni", "Ni", "Ni", "Ni", "Ni", "Ni", "Ni", "Ni", "Ni", "Ni", "Ni", "Ni", "Ni", "Ni", "Ni", "Ni", "Ni", "Ni", "Ni", "Ni", "Ni", "Ni", "Ni", "Ni", "Ni", "Ni", "Ni", "Ni", "Ni", "Ni", "Ni", "Ni", "Ni", "Ni", "Ni", "Ni", "Ni"], "positions_angstrom": [[-3.511, 5.082, 5.737], [-9.097, 5.082, 5.737], [-14.683, 5.082, 5.737], [-2.074, 2.484, 5.732], [-7.66, 2.484, 5.732], [-13.246, 2.484, 5.732], [-3.763, 3.254, 5.5], [-9.349, 3.254, 5.5], [-14.935, 3.254, 5.5], [-1.825, 0.658, 5.5], [-7.411, 0.658, 5.5], [-12.997, 0.658, 5.5], [-0.907, 0.022, 7.08], [-6.493, 0.022, 7.08], [-12.079, 0.022, 7.08], [-4.68, 2.621, 7.082], [-10.267, 2.621, 7.082], [-15.853, 2.621, 7.082], [-0.948, 3.245, 7.118], [-6.534, 3.245, 7.118], [-12.12, 3.245, 7.118], [-4.639, 0.648, 7.119], [-10.225, 0.648, 7.119], [-15.811, 0.648, 7.119], [-3.724, 5.194, 8.748], [-9.31, 5.194, 8.748], [-14.896, 5.194, 8.748], [-1.862, 2.596, 8.748], [-7.448, 2.596, 8.748], [-13.034, 2.596, 8.748], [-3.724, 3.222, 8.748], [-9.31, 3.222, 8.748], [-14.896, 3.222, 8.748], [-1.862, 0.624, 8.748], [-7.448, 0.624, 8.748], [-13.034, 0.624, 8.748], [-0.915, 5.188, 10.338], [-6.522, 5.194, 10.353], [-12.106, 5.187, 10.343], [-0.92, 3.219, 10.353], [-6.538, 3.223, 10.373], [-12.098, 3.219, 10.366], [-4.675, 2.591, 10.339], [-10.24, 2.587, 10.341], [-15.822, 2.598, 10.353], [-4.666, 0.622, 10.354], [-10.249, 0.62, 10.36], [-15.812, 0.628, 10.368], [-3.751, -0.003, 11.99], [-9.348, 0.003, 11.988], [-14.878, 0.041, 12.006], [-3.696, 3.225, 11.928], [-9.355, 3.228, 11.982], [-14.832, 3.269, 11.921], [-1.839, 2.59, 11.984], [-7.472, 2.636, 12.017], [-12.994, 2.612, 12.001], [-1.892, 0.624, 11.929], [-7.511, 0.667, 11.922], [-12.999, 0.642, 11.976], [-0.981, 5.226, 13.512], [-6.644, 5.298, 13.542], [-12.17, 5.23, 13.602], [-4.594, 2.647, 13.521], [-10.205, 2.614, 13.597], [-15.694, 2.695, 13.541], [-0.844, 3.235, 13.521], [-6.487, 3.309, 13.546], [-12.154, 3.21, 13.692], [-4.734, 0.65, 13.532], [-10.225, 0.598, 13.648], [-15.862, 0.712, 13.534], [-0.765, 5.166, 15.809], [-15.371, 3.858, 15.673], [-4.861, 5.244, 15.47], [-2.848, 3.848, 15.606], [-0.764, 7.837, 15.445], [-15.403, 6.346, 15.458], [-9.101, 5.159, 15.346], [-6.984, 3.773, 15.464], [-4.91, 7.754, 15.803], [-2.789, 6.491, 15.591], [-13.332, 5.153, 15.702], [-11.214, 3.798, 15.614], [-9.068, 7.771, 15.701], [-7.044, 6.448, 15.675], [-13.278, 7.73, 15.375], [-11.161, 6.388, 15.63], [-1.352, 6.509, 17.571], [-15.991, 5.164, 17.602], [-5.564, 6.419, 17.607], [-3.436, 5.164, 17.551], [-1.357, 9.015, 17.596], [-16.013, 7.735, 17.514], [-9.71, 6.427, 17.572], [-7.654, 5.119, 17.495], [-5.544, 9.114, 17.564], [-3.448, 7.76, 17.602], [-13.923, 6.494, 17.516], [-11.843, 5.142, 17.594], [-9.742, 9.069, 17.534], [-7.617, 7.776, 17.597], [-13.916, 9.008, 17.582], [-11.825, 7.717, 17.556], [-1.981, 7.75, 19.535], [0.114, 6.452, 19.535], [-6.171, 7.75, 19.535], [-4.076, 6.452, 19.535], [-1.981, 5.153, 19.535], [0.114, 3.854, 19.535], [-10.36, 7.75, 19.535], [-8.266, 6.452, 19.535], [-6.171, 5.153, 19.535], [-4.076, 3.854, 19.535], [-14.55, 7.75, 19.535], [-12.455, 6.452, 19.535], [-10.36, 5.153, 19.535], [-8.266, 3.854, 19.535], [-14.55, 5.153, 19.535], [-12.455, 3.854, 19.535], [-0.585, 5.153, 21.536], [-15.248, 3.854, 21.536], [-4.774, 5.153, 21.536], [-2.68, 3.854, 21.536], [-0.585, 7.75, 21.536], [-15.248, 6.452, 21.536], [-8.964, 5.153, 21.536], [-6.869, 3.854, 21.536], [-4.774, 7.75, 21.536], [-2.68, 6.452, 21.536], [-13.154, 5.153, 21.536], [-11.059, 3.854, 21.536], [-8.964, 7.75, 21.536], [-6.869, 6.452, 21.536], [-13.154, 7.75, 21.536], [-11.059, 6.452, 21.536]]}, "run_times": ["search of a film's placings with PET-MAD (136 atoms): 177 s on 16 vCPUs (AMD EPYC).", "r²SCAN+rVV10 relaxation of a slab (136 atoms): 803 s on 60 vCPUs (Intel Xeon).", "r²SCAN+rVV10 relaxation of a slab, 4 runs (64 to 72 atoms): 50 to 840 s each on 16 vCPUs (AMD EPYC, Intel Xeon).", "r²SCAN+rVV10 levels of a slab (136 atoms): 205 s on 60 vCPUs (Intel Xeon)."]}